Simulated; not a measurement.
{"formula": "Zn2Mn3O8", "space_group": "P6_3mc", "property": "Bader charges", "method": {"name": "r²SCAN+U (U = 1.7 eV on Mn), with Bader's analysis of the density", "program": "our DFT code", "known_error": "In our tests on over 100 crystals, our DFT code's and VASP's mean charges of an element differed by 0.01 e in the median, and by about 0.3 e at most, in perchlorates, where our DFT code's match a calculation with all the electrons."}, "notes": ["Sites are numbered by element in the order of the structure's list, and are given only where an element's atoms differ by 0.05 e or more.", "A Bader charge is not an oxidation state: in a salt it's usually smaller, and in an alloy it also counts how the atoms share the space.", "Our own script averages the atoms' charges, and gives any maximum of the density on a bond between two like atoms of a non-metal or metalloid to those atoms.", "The remaining notes are on the crystal's structure and ground state.", "In our tests on oxides, the gap in r²SCAN with a U missed measured ones by 0.5 eV on average, and was about as often too wide as too narrow.", "r²SCAN+U can choose the wrong magnetic order, or give one to a crystal that really has none."], "caution": "The crystal's structure or ground state is in some doubt; see the notes after the results.", "structure": {"cell": {"a": 5.756, "c": 9.234}, "sites": [["Zn", "2b", "1/3", "2/3", 0], ["Zn", "2b", "1/3", "2/3", 0.3861], ["Mn", "6c", 0.1636, 0.8364, 0.6742], ["O", "2a", 0, 0, 0.0688], ["O", "2b", "1/3", "2/3", 0.7821], ["O", "6c", 0.158, 0.842, 0.2768], ["O", "6c", 0.482, 0.518, 0.5561]], "relaxed_in": "r²SCAN+U (U = 1.7 eV on Mn)", "starting_structure": "a calculated one from the Materials Project"}, "values": {"mean_charges_e": {"Zn": 1.4, "Mn": 2.0, "O": -1.1}, "charges_of_unlike_sites_e": {"Zn1": 1.37, "Zn2": 1.43, "O1": -0.98, "O2": -1.15, "O3": -1.07, "O4": -1.16}, "mean_basin_volumes_Å3": {"Zn": 9.4, "Mn": 6.8, "O": 11.7}}, "ground_state": {"method": "r²SCAN+U", "program": "our DFT code", "energy_above_hull_meV_per_atom": 14, "magnetic_order": "ferromagnetic"}, "notes_on_the_results": {"notes": ["The remaining notes are on the crystal's structure and ground state.", "The crystal lies 14 meV per atom above another structure of this formula, one built by analogy with a form of Co₂Mn₃O₈, in space group Pmn2_1."]}, "run_times": {"this_property": ["Our DFT code, r²SCAN+U single point with Bader charges (26 atoms, 196 k-points, spin-polarised): 43 s on 16 vCPUs (AMD EPYC)."]}}